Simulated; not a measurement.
{"material": "amorphous SiO₂/largely crystalline HfO₂ with an oxide layer of 50% Lu and 50% Sc", "family": "dipole layers between amorphous silica and largely crystalline hafnia", "design": {"dopant": "Sc", "codopant": "Lu", "share": 50}, "added_cations_1e14_per_cm2": {"Lu": 3.63, "Sc": 3.63}, "method": "Learned potentials made this structure. NEP89 quenched the two films, and PET-MAD relaxed them, and then, with every mass set to 25 u, melted the middle of the stack at 5000 K, held it at 3200 K for 4.5 ps, cooled it to 1400 K in 9 ps and then to 100 K, and relaxed it. r²SCAN at 500 eV (PAW, Γ point, dipole correction) then relaxed it for up to 12 steps, towards 0.12 eV/Å. Atoms tagged 0 stayed where the potentials put them, and those tagged 2 moved as one body. The undoped stacks' and crystalline oxides' values were calculated beforehand in the DFT code, with the same PAW files. A threshold shift is the vacuum step of a blank, which is the same stack with a layer of HfO₂, less this stack's.", "check_against_measurements": "This method missed its check: for six elements, differences between mean shifts were 0.32 V off, where 0.25 was allowed and predicting no change gives 0.44. That supports a large change's direction, and not its size. The other quantities are unchecked. No measured shift was compared for Lu. Measured with Sc alone, in other stacks: −0.05 V for a whole film of its oxide, with fixed charge taken out (Adachi et al., ECS Transactions 11(4), 157, 2007).", "limits": "There is no silicon channel, gate metal or fixed charge, and the layer was put at the interface by hand. The potentials have no explicit long-range electrostatics. PET-MAD's energies favour large dipoles more than r²SCAN's do, so it probably exaggerates differences between layers. The slab's free faces can set its gap. The melt's height is fixed by an assumed volume for each oxide, which the added thickness mostly repeats.", "note": "This is one small glass. Its step scatters from glass to glass by 0.6 to 1.2 V, depending on the layer, so only the mean of many is a prediction. A state's shares are as the DFT code divides it among the atoms, and another division would give other shares.", "zero_of_the_shifts": "The blank only adds HfO₂ to HfO₂, which should shift nothing, yet its vacuum step lies 0.26 ± 0.05 V from that of the stack with no layer, for an unknown cause. So the zero of these shifts is unsure by about that much, and those from the blank were mostly more negative than the measured ones. This layer's mean shift is negative from the blank and positive from the stack with no layer, so the calculation doesn't show which way it moves a threshold.", "threshold_shift_of_all_cells_V": {"mean": -0.151, "standard_error": 0.079, "cells": 128, "mean_from_the_stack_with_no_layer": 0.113}, "r2SCAN": {"vacuum_step_hafnia_less_silica_eV": -0.768, "slab_gap_eV": 3.626, "highest_filled_state_shares": {"Si": 0.01, "O": 0.84, "Hf": 0.02, "Lu": 0.13, "Sc": 0.0}, "lowest_empty_state_shares": {"Si": 0.4, "O": 0.49, "Hf": 0.01, "Lu": 0.0, "Sc": 0.1}, "threshold_shift_V": -0.759, "largest_force_left_eV_per_angstrom": 0.193, "dopants": {"Lu": {"effective_coordination_number": 5.79, "oxygen_bond_angstrom": 2.219, "share_of_its_oxygens_on_Si": 0.32, "share_of_its_oxygens_on_Hf": 0.68}, "Sc": {"effective_coordination_number": 4.51, "oxygen_bond_angstrom": 2.058, "share_of_its_oxygens_on_Si": 0.47, "share_of_its_oxygens_on_Hf": 0.53}}, "Si_O_Si_bridges": 40, "oxygens_on_one_Si": 15, "O_O_bonds": 0}, "structure_from_the_learned_potentials": {"cell_angstrom": [10.5, 10.5, 29.0], "elements": "Si O O O O O O O O O Si O Si O O Si Si Si O O O O Si O O O O O Si O O Si O O O Si Si O O O O O O O O Si O Si O O Si Si Si O Si Si Si Si O O Si O O Si O O O Si O O Si O O O Hf Hf Hf O O Hf Hf O O O O Hf O O O Hf O O Hf O O O Hf O O Hf Hf Hf O Hf O O O O Hf O Hf O O O Hf Hf O O O O Hf O Hf O Hf O O O O Hf O O O O O O O Hf O O O O Hf Hf O Lu O O O O O O Sc Sc O Lu O O Sc Lu Lu O Sc O", "tags": "10111111100010110000100100100100111111000100100010111111100011001100011121121111111122221112121212122121122122222111212221212212122211211121122211111111111111111111", "positions_angstrom": [[5.679, 4.804, 12.234], [1.604, 3.578, 8.674], [8.2, 9.622, 9.805], [1.143, 5.47, 10.393], [8.196, 10.038, 15.778], [9.455, 8.313, 11.842], [7.849, 7.88, 14.183], [5.481, 5.092, 10.654], [5.196, 0.541, 10.884], [5.848, 6.997, 9.036], [1.526, 3.075, 7.14], [8.261, 9.441, 5.409], [9.238, 3.197, 15.782], [1.726, 1.472, 7.075], [6.219, 3.313, 12.443], [1.894, 6.857, 10.847], [8.939, 3.014, 6.056], [4.393, 4.19, 7.082], [9.164, 0.213, 7.532], [5.529, 4.785, 6.024], [2.877, 9.948, 10.181], [5.599, 0.946, 6.238], [9.341, 0.075, 5.915], [1.786, 7.138, 12.398], [7.541, 5.536, 7.594], [2.897, 3.779, 6.477], [1.972, 4.381, 13.927], [0.413, 10.182, 5.653], [8.28, 0.438, 8.853], [0.392, 7.162, 15.491], [4.138, 5.215, 8.315], [7.196, 8.347, 6.042], [2.682, 3.605, 11.324], [6.877, 8.215, 11.637], [0.504, 0.238, 10.104], [10.103, 1.438, 10.81], [1.405, 9.537, 9.532], [3.695, 2.409, 13.494], [1.435, 9.415, 7.893], [3.192, 10.084, 6.005], [8.231, 4.339, 5.352], [9.649, 1.107, 12.291], [5.116, 2.912, 7.778], [6.744, 0.899, 8.568], [8.35, 6.992, 9.806], [7.1, 5.345, 6.034], [7.702, 2.66, 7.079], [7.386, 6.855, 8.538], [3.179, 8.88, 15.207], [7.171, 6.848, 5.354], [1.44, 3.892, 10.274], [4.688, 6.024, 9.603], [4.668, 9.215, 14.82], [4.233, 4.957, 12.953], [4.327, 10.393, 9.788], [8.296, 8.321, 10.791], [6.68, 7.578, 13.114], [1.708, 10.411, 6.636], [7.702, 8.119, 7.571], [9.097, 1.572, 5.264], [1.367, 4.123, 15.412], [0.313, 2.891, 10.818], [4.488, 10.1, 8.234], [6.295, 1.896, 7.376], [1.137, 8.043, 10.002], [1.627, 5.184, 16.619], [5.653, 8.899, 6.059], [4.717, 10.113, 6.625], [10.487, 3.394, 6.566], [8.896, 1.63, 9.74], [3.095, 3.814, 12.902], [3.457, 6.814, 10.284], [4.706, 5.96, 23.736], [5.307, 8.248, 13.697], [7.574, 8.153, 16.198], [6.145, 9.463, 22.209], [9.297, 0.419, 14.143], [7.971, 6.086, 16.239], [1.19, 0.551, 18.114], [7.735, 0.675, 19.609], [2.472, 7.634, 19.619], [1.141, 2.611, 19.873], [3.668, 9.458, 19.828], [3.8, 7.794, 17.967], [2.265, 5.962, 23.685], [0.895, 2.462, 22.204], [9.957, 9.462, 23.736], [5.03, 0.713, 21.918], [3.71, 6.022, 19.928], [5.076, 2.493, 18.352], [3.67, 2.376, 19.886], [10.279, 7.712, 21.921], [5.093, 9.466, 18.355], [5.032, 7.711, 21.923], [4.988, 5.935, 16.143], [10.281, 4.213, 21.92], [10.401, 9.414, 18.481], [2.265, 2.462, 23.677], [6.502, 7.832, 18.091], [8.811, 4.21, 23.313], [6.148, 2.462, 22.214], [2.612, 4.322, 19.702], [9.957, 5.961, 23.736], [7.864, 7.596, 19.583], [1.138, 9.408, 20.104], [5.031, 4.211, 21.922], [2.306, 0.71, 21.722], [5.145, 2.421, 16.214], [0.896, 5.963, 22.21], [2.265, 9.466, 23.683], [3.558, 4.21, 23.31], [7.516, 2.465, 23.692], [7.559, 4.207, 21.729], [7.204, 0.893, 13.772], [7.772, 4.252, 19.593], [10.388, 2.153, 18.354], [7.558, 0.717, 21.729], [9.188, 0.581, 18.149], [7.558, 7.712, 21.728], [4.706, 9.461, 23.733], [3.559, 0.71, 23.308], [7.675, 3.092, 15.486], [6.145, 5.961, 22.212], [6.393, 2.439, 20.024], [3.56, 7.71, 23.311], [7.515, 9.465, 23.683], [6.354, 9.542, 20.025], [2.308, 4.213, 21.724], [8.919, 2.514, 19.718], [8.81, 7.711, 23.312], [9.959, 2.46, 23.733], [10.279, 0.711, 21.918], [1.171, 7.798, 18.008], [6.516, 5.95, 20.094], [4.706, 2.459, 23.736], [9.532, 3.695, 17.365], [3.917, 0.694, 17.904], [2.607, 0.673, 19.586], [7.516, 5.963, 23.685], [9.871, 1.738, 15.559], [8.916, 5.872, 19.198], [2.308, 7.711, 21.727], [0.896, 9.462, 22.208], [8.811, 0.711, 23.312], [4.779, 0.317, 14.445], [0.124, 7.798, 13.488], [3.874, 4.137, 18.152], [1.229, 5.868, 20.018], [1.883, 2.697, 15.976], [5.684, 9.254, 16.157], [10.228, 4.286, 15.08], [6.528, 4.16, 17.99], [3.497, 1.683, 15.444], [6.649, 0.906, 15.711], [0.235, 9.709, 14.167], [10.022, 6.09, 17.096], [6.577, 5.936, 13.008], [8.929, 9.345, 19.912], [5.626, 1.488, 12.728], [2.426, 7.222, 16.229], [5.092, 5.992, 18.28], [6.47, 0.712, 17.991], [6.492, 4.775, 15.883], [9.03, 8.071, 17.676]]}, "structure_after_r2SCAN": {"cell_angstrom": [10.5, 10.5, 29.0], "elements": "Si O O O O O O O O O Si O Si O O Si Si Si O O O O Si O O O O O Si O O Si O O O Si Si O O O O O O O O Si O Si O O Si Si Si O Si Si Si Si O O Si O O Si O O O Si O O Si O O O Hf Hf Hf O O Hf Hf O O O O Hf O O O Hf O O Hf O O O Hf O O Hf Hf Hf O Hf O O O O Hf O Hf O O O Hf Hf O O O O Hf O Hf O Hf O O O O Hf O O O O O O O Hf O O O O Hf Hf O Lu O O O O O O Sc Sc O Lu O O Sc Lu Lu O Sc O", "tags": "10111111100010110000100100100100111111000100100010111111100011001100011121121111111122221112121212122121122122222111212221212212122211211121122211111111111111111111", "positions_angstrom": [[5.843, 4.392, 11.967], [1.604, 3.578, 8.674], [8.188, 9.604, 9.759], [1.167, 5.394, 10.375], [8.063, 9.442, 15.448], [9.511, 8.466, 11.801], [8.09, 7.341, 13.86], [5.442, 4.894, 10.492], [5.319, 0.103, 10.871], [5.848, 6.997, 9.036], [1.526, 3.075, 7.14], [8.261, 9.441, 5.409], [9.115, 2.873, 15.365], [1.726, 1.472, 7.075], [6.306, 2.877, 11.972], [1.918, 6.781, 10.797], [8.939, 3.014, 6.056], [4.393, 4.19, 7.082], [9.164, 0.213, 7.532], [5.529, 4.785, 6.024], [2.865, 9.823, 10.197], [5.599, 0.946, 6.238], [9.341, 0.075, 5.915], [1.799, 7.013, 12.347], [7.541, 5.536, 7.594], [2.897, 3.779, 6.477], [2.324, 4.118, 14.1], [0.413, 10.182, 5.653], [8.28, 0.438, 8.853], [0.547, 6.328, 15.114], [4.138, 5.215, 8.315], [7.196, 8.347, 6.042], [2.726, 3.553, 11.339], [6.96, 8.024, 11.507], [0.512, 0.168, 10.078], [10.144, 1.36, 10.821], [1.395, 9.457, 9.523], [3.717, 2.004, 13.303], [1.435, 9.415, 7.893], [3.192, 10.084, 6.005], [8.231, 4.339, 5.352], [9.786, 0.956, 12.314], [5.116, 2.912, 7.778], [6.744, 0.899, 8.568], [8.452, 6.983, 9.734], [7.1, 5.345, 6.034], [7.702, 2.66, 7.079], [7.386, 6.855, 8.538], [3.14, 8.136, 14.783], [7.171, 6.848, 5.354], [1.475, 3.822, 10.289], [4.708, 5.986, 9.588], [4.604, 8.585, 14.451], [4.545, 4.509, 12.955], [4.338, 10.138, 9.797], [8.378, 8.315, 10.721], [6.868, 7.113, 12.832], [1.708, 10.411, 6.636], [7.702, 8.119, 7.571], [9.097, 1.572, 5.264], [1.398, 3.542, 15.326], [0.373, 2.801, 10.838], [4.488, 10.1, 8.234], [6.295, 1.896, 7.376], [1.142, 7.941, 9.936], [1.514, 4.411, 16.719], [5.653, 8.899, 6.059], [4.717, 10.113, 6.625], [10.487, 3.394, 6.566], [8.915, 1.588, 9.783], [3.268, 3.517, 12.891], [3.499, 6.781, 10.293], [4.621, 5.36, 23.241], [5.46, 7.59, 13.507], [7.472, 7.53, 15.85], [6.06, 8.863, 21.714], [9.233, -0.037, 13.96], [7.814, 5.53, 15.871], [1.091, -0.07, 17.571], [7.696, 0.08, 19.152], [2.365, 7.048, 19.147], [1.049, 1.991, 19.254], [3.564, 8.928, 19.361], [3.736, 7.203, 17.556], [2.18, 5.362, 23.19], [0.81, 1.862, 21.709], [9.872, 8.862, 23.241], [4.945, 0.113, 21.423], [3.568, 5.409, 19.457], [5.021, 1.919, 17.942], [3.591, 1.77, 19.414], [10.194, 7.112, 21.426], [4.991, 8.878, 17.953], [4.946, 7.111, 21.428], [4.764, 5.396, 15.763], [10.196, 3.613, 21.425], [10.352, 8.817, 17.996], [2.18, 1.863, 23.182], [6.407, 7.244, 17.688], [8.726, 3.611, 22.818], [6.063, 1.862, 21.719], [2.42, 3.728, 19.127], [9.872, 5.362, 23.241], [7.793, 7.024, 19.161], [1.058, 8.839, 19.618], [4.946, 3.611, 21.427], [2.221, 0.11, 21.227], [5.16, 1.842, 15.781], [0.811, 5.363, 21.715], [2.18, 8.866, 23.188], [3.473, 3.61, 22.815], [7.431, 1.865, 23.197], [7.474, 3.608, 21.234], [7.166, 0.434, 13.562], [7.762, 3.65, 19.084], [10.26, 1.532, 17.684], [7.473, 0.118, 21.234], [9.097, -0.055, 17.683], [7.472, 7.112, 21.233], [4.621, 8.861, 23.238], [3.474, 0.11, 22.813], [7.692, 2.959, 14.71], [6.06, 5.361, 21.717], [6.342, 1.867, 19.556], [3.475, 7.11, 22.816], [7.43, 8.866, 23.188], [6.285, 8.936, 19.573], [2.223, 3.614, 21.229], [8.857, 1.904, 19.164], [8.725, 7.112, 22.817], [9.874, 1.861, 23.238], [10.194, 0.112, 21.423], [1.076, 7.177, 17.566], [6.449, 5.342, 19.62], [4.621, 1.86, 23.241], [9.292, 3.296, 16.98], [3.809, 0.139, 17.351], [2.475, 0.128, 19.07], [7.431, 5.363, 23.19], [9.595, 1.312, 15.462], [8.862, 5.335, 18.826], [2.223, 7.112, 21.232], [0.81, 8.862, 21.713], [8.726, 0.112, 22.818], [4.66, -0.31, 14.087], [0.059, 7.461, 13.426], [3.846, 3.54, 17.709], [1.1, 5.301, 19.556], [1.783, 2.029, 15.72], [5.574, 8.684, 15.814], [10.368, 3.698, 14.732], [6.459, 3.575, 17.52], [3.448, 1.037, 15.203], [6.468, 0.139, 15.427], [0.174, 9.286, 14.352], [10.02, 5.556, 16.809], [6.857, 5.502, 12.587], [8.87, 8.75, 19.457], [5.638, 1.148, 12.575], [2.624, 6.376, 15.757], [5.023, 5.401, 17.931], [6.369, 0.114, 17.588], [6.328, 4.213, 15.484], [8.954, 7.49, 17.216]]}, "run_times": ["melt and quench of 2 cells with the learned potential PET-MAD, 64 runs (164 atoms): 2,068 to 5,318 s each on 4 vCPUs (AMD EPYC, Intel Xeon).", "r²SCAN relaxation, 128 runs (164 atoms): 130 to 958 s each on 16 vCPUs (AMD EPYC, Intel Xeon).", "HSE06 single point, 4 runs (164 atoms): 495 to 709 s each on 16 vCPUs (AMD EPYC)."]}